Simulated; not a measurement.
{"formula": "Tb2OSeF2", "space_group": "P6_3/m", "property": "orbital make-up of the electronic states", "method": {"name": "r²SCAN, with Löwdin's projections of the states", "program": "our DFT code", "known_error": "In our tests on 61 crystals, our DFT code and VASP agreed within 0.05 eV on a centre and 1 point on a share nine times in ten, but another choice of orbitals often changes a share by 10 to 60% of itself, and typically moves a centre by 0.1 eV, or by 0.3 for an early metal's d and 0.7 for a metal's p."}, "notes": ["Our DFT code projects the states on free atoms' orbitals, made orthogonal by Löwdin's method, and our own script averages over energy, so counts and shares are approximate.", "A shell's centre is the mean energy of the middle 80% of its filled states, over all its element's atoms, and its marks are the means around their 10% and 90% points. Its count includes its share of the bonds, so a formally empty shell has one too.", "What a shell has below the lowest energy that is counted, as in the 2s bands of N, O and F, is left out, so its count can be short.", "Energies are from the valence-band top, and states are counted down to −12 eV. A shell may have gaps between its marks, so its centre is a mean and needn't be a level. Weight in a distant band can pull a mark far out, and the centre too.", "The shares of the highest filled and the lowest empty state are means over any states that are degenerate with them. Those within 0.3 eV can differ, since a flatter band nearby can outweigh that state.", "The rest of the states lies in shells that aren't named, such as most elements' outer s, or in no orbital, as between the atoms. Most metals' empty p shells aren't projected on, so their neighbours' counts and shares take in part of that weight.", "The d shell of Tb is wide enough to take in part of the neighbours' states, so its weight in the filled states can be too high.", "These states are calculated without spin–orbit coupling, which would split Se 4p.", "The remaining notes are on the crystal's structure and ground state.", "Tb is calculated as trivalent, with its 4f electrons held in the core, so their moment and levels are left out. Its PAW file is pslibrary's, regenerated with an added f projector that was set by agreement with VASP.", "Tb's filled 4f level can really lie above the anions' bands, and narrow the gap greatly.", "The gap in r²SCAN is usually too narrow, unless a real 4f level lies inside it."], "values": {"filled_shells": {"Tb 5d": {"electrons_per_atom": 1.3, "centre_eV": -3.87, "lower_mark_eV": -8.5, "upper_mark_eV": -0.8}, "O 2p": {"electrons_per_atom": 4.9, "centre_eV": -2.91, "lower_mark_eV": -3.8, "upper_mark_eV": -1.3}, "Se 4p": {"electrons_per_atom": 4.8, "centre_eV": -1.28, "lower_mark_eV": -3.2, "upper_mark_eV": -0.3}, "F 2p": {"electrons_per_atom": 5.6, "centre_eV": -5.67, "lower_mark_eV": -6.8, "upper_mark_eV": -4.5}}, "shares_within_0.3_eV_of_the_valence_band_top_percent": {"Se 4p": 71, "O 2p": 16, "Tb 5d": 9, "F 2p": 2, "the rest": 3}, "shares_within_0.3_eV_of_the_conduction_band_bottom_percent": {"Tb 5d": 78, "O 2p": 4, "Se 4p": 2, "F 2p": 2, "the rest": 15}, "shares_of_the_highest_filled_state_percent": {"Se 4p": 79, "O 2p": 11, "Tb 5d": 7, "F 2p": 2, "the rest": 2}, "shares_of_the_lowest_empty_state_percent": {"Tb 5d": 72, "O 2p": 5, "Se 4p": 2, "F 2p": 1, "the rest": 20}}, "structure": {"cell": {"a": 13.37, "c": 3.74}, "sites": [["Tb", "6h", 0.0553, 0.2887, 0.25], ["Tb", "6h", 0.1171, 0.603, 0.25], ["O", "6h", 0.4267, 0.0144, 0.25], ["Se", "6h", 0.487, 0.2811, 0.25], ["F", "6h", 0.0664, 0.7521, 0.25], ["F", "6h", 0.2076, 0.1062, 0.25]], "relaxed_in": "r²SCAN", "starting_structure": "a calculated one from the Materials Project"}, "ground_state": {"method": "r²SCAN", "program": "our DFT code", "energy_above_hull_meV_per_atom": 0, "magnetic_order_without_4f_moments": "none"}, "run_times": {"this_property": ["Our DFT code, r²SCAN single point with density of states (36 atoms, 63 k-points, 375-point k-mesh for the density of states): 63 s on 16 vCPUs (AMD EPYC)."]}}